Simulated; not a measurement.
{"formula": "Zr6In2Al", "space_group": "P-62m", "property": "Bader charges", "method": {"name": "r²SCAN, with Bader's analysis of the density", "program": "our DFT code", "known_error": "In our tests on over 100 crystals, our DFT code's and VASP's mean charges of an element differed by 0.01 e in the median, and by about 0.3 e at most, in perchlorates, where our DFT code's match a calculation with all the electrons."}, "notes": ["Sites are numbered by element in the order of the structure's list, and are given only where an element's atoms differ by 0.05 e or more.", "A Bader charge is not an oxidation state: in a salt it's usually smaller, and in an alloy it also counts how the atoms share the space.", "Our own script averages the atoms' charges, and gives any maximum of the density on a bond between two like atoms of a non-metal or metalloid to those atoms.", "Electrons between the atoms, as in an electride, count as an atom's unless the density has a maximum there."], "structure": {"cell": {"a": 8.06, "c": 3.606}, "sites": [["Zr", "3f", 0.2649, 0, 0], ["Zr", "3g", 0.6148, 0, 0.5], ["In", "2c", "1/3", "2/3", 0], ["Al", "1b", 0, 0, 0.5]], "relaxed_in": "r²SCAN", "starting_structure": "a calculated one from the Alexandria database"}, "values": {"mean_charges_e": {"Zr": 0.83, "In": -1.62, "Al": -1.74}, "charges_of_unlike_sites_e": {"Zr1": 0.76, "Zr2": 0.9}, "mean_basin_volumes_Å3": {"Zr": 19.8, "In": 29.6, "Al": 24.7}}, "ground_state": {"method": "r²SCAN", "program": "our DFT code", "energy_above_hull_meV_per_atom": 79, "magnetic_order": "none"}, "run_times": {"this_property": ["Our DFT code, r²SCAN single point with Bader charges (9 atoms, 504 k-points): 24 s on 4 vCPUs (AMD EPYC)."]}}